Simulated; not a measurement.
{"molecule": "Si(OtBu)3", "what": "The cross section and rate for the ionisation of tris(tert-butoxo)silicon by electrons, with its polarisability, in the gas", "formula": "C12H27O3Si", "ligands": {"OtBu": "tert-butoxo"}, "about": "Each species is calculated as one molecule in vacuum, in its lowest form found. Molecules are chosen to fill series, and some have never been made.", "series": ["The ions of M(OtBu)3, in the gas", "The ions of SiX3, in the gas", "The ions of SiH₃₋ₙ(OtBu)ₙ, in the gas", "The ions of SiMe₃₋ₙ(OtBu)ₙ, in the gas", "The ions of SiF₃₋ₙ(OtBu)ₙ, in the gas", "The ions of SiCl₃₋ₙ(OtBu)ₙ, in the gas", "The ions of Si(OH)₃₋ₙ(OtBu)ₙ, in the gas", "The ions of Si(OMe)₃₋ₙ(OtBu)ₙ, in the gas", "The ions of Si(OtBu)ₙ, in the gas"], "method": {"structure": "The lowest form found of the neutral, a doublet, from starts that the learned potential OrbMol-v2 proposed. It was relaxed in ωB97X-D3(BJ), in PySCF.", "cross_section": "The binary-encounter-Bethe (BEB) model of Kim and Rudd (Phys. Rev. A 50, 3954), a formula with no fitted constant, on the binding and kinetic energies of Hartree–Fock orbitals from PySCF 2.15.1. Those are in def2-TZVP. The level with the largest share (97%) of the orbital that ωB97X-D3(BJ)'s ion lacks is moved to ωB97M-V's vertical ionisation energy, as is any that lies above that, and the others keep Hartree–Fock's energies, which are often too deep. The rates depend strongly on those levels, so they're rougher than the peak. It's the total over all the ions that a collision gives, but leaves out excitation followed by autoionisation. Orbitals of like energies are listed together. Atoms beyond Ne have that basis uncontracted, and SBKJC core potentials, after Huo and Kim (Chem. Phys. Lett. 319, 576). Ionisation from those cores is left out.", "on_G₀W₀'s_levels": "The same sum, on ωB97X-D3(BJ)'s orbitals in that basis, with their binding energies from PySCF's G₀W₀ (density-fitted, by analytic continuation), and with no level moved. Each estimates a band of the photoelectron spectrum, without spin–orbit coupling, though beyond about 20 eV a real band often breaks up into satellites. Levels that DFT puts deeper than 40 eV only keep DFT's energies, and are marked so. A level's make-up is Löwdin's, in the free atoms' orbitals. Each spin has levels of its own, which only roughly stand for the ion's multiplets.", "dipole_and_polarisability": "ωB97M-V without its VV10 term, in PySCF, with all electrons in x2c-TZVPPall and diffuse functions. The polarisability is the electronic part alone, from the dipole in small static fields."}, "checks_against_measurements": ["On 13 measured peak cross sections of main-group molecules (etchants, CO2 and halides of Si, Ga, Ge and Sn), BEB on Hartree–Fock's levels is off by a mean of 1.54 Å² (20.6%), and it misses the limits that were set beforehand (20% in values, 50% in their differences, and 85% of those with the right sign). Its mean signed error is -9.8%, and its largest is 3.71 Å². Its differences between related molecules are 38% off, and 10 of the 11 that are clearly not zero have the right sign. On those 13, BEB on G₀W₀'s levels is off by 22.7%, and misses the limits too. On 7 more (alcohols, oxides of nitrogen and C2H2), which are too few to judge, the two are off by 12.5% and 20.6%, or 16.1% and 19.5% with a rough value for SiMe4.", "The rates, and the cross sections away from the peak, aren't checked.", "On 240 measured photoelectron bands up to 20 eV, of 50 small closed-shell molecules with no metal (matched in order), G₀W₀ is off by a mean of 0.24 eV (1.6%) and at most 1.0 eV, which passes the limit of 3% that was set beforehand. On 58 measured first bands of closed shells, many with heavy atoms, G₀W₀ is off by a mean of 0.15 eV (1.3%) and at most 0.5 eV, which passes the limit of 3% that was set beforehand. Radicals' aren't checked.", "On 16 measured polarisabilities (of hydrides, halides, three metallocenes and OsO4), ωB97M-V is off by a mean of 0.31 Å³ (3.6%), which passes the limit of 6% that was set beforehand, as do its trends. It had no case like this one, so this counts as unchecked."], "vertical_ionisation_energy_eV": {"ωB97M-V": 6.78, "PBE0-D3(BJ)": 6.89, "r²SCAN-D4": 6.82, "B2GP-PLYP-D3(BJ)": 6.81}, "Hartree–Fock_orbitals_[binding_eV,kinetic_eV,electrons]": [[8.6, 33.9, 1, "moved to the ionisation energy"], [11.7, 50.6, 4], [11.9, 47.7, 2], [12.2, 44.3, 5], [12.6, 35.6, 1], [13.7, 37.4, 11], [13.9, 29.9, 6], [13.9, 35.4, 1], [14.3, 35.2, 4], [14.6, 31.3, 2], [15.1, 30.5, 8], [15.4, 31.0, 3], [15.7, 27.4, 1], [16.7, 31.2, 6], [17.0, 33.8, 6], [17.6, 35.5, 4], [18.3, 37.1, 2], [20.8, 43.2, 4], [21.8, 40.3, 2], [25.4, 34.9, 12], [28.9, 40.3, 6], [36.2, 68.7, 4], [37.0, 64.5, 2], [305.6, 435.9, 24], [558.7, 794.3, 6]], "BEB_cross_section_Å²": {"8 eV": 0.198, "10 eV": 0.512, "12 eV": 0.825, "15 eV": 3.08, "20 eV": 10.9, "30 eV": 23.4, "50 eV": 34.6, "70 eV": 37.5, "100 eV": 37.1, "200 eV": 30.0, "500 eV": 17.8, "1000 eV": 10.8}, "its_peak": {"eV": 80, "Å²": 37.7}, "BEB_rate_coefficient_for_Maxwellian_electrons_m³_per_s": {"kT = 2 eV": {"value": 8.1e-16, "with_the_methods'_highest_and_lowest_ionisation_energies": [7.7e-16, 8.1e-16]}, "kT = 3 eV": {"value": 5.8e-15, "with_the_methods'_highest_and_lowest_ionisation_energies": [5.7e-15, 5.8e-15]}, "kT = 5 eV": {"value": 4e-14, "with_the_methods'_highest_and_lowest_ionisation_energies": [3.9e-14, 4e-14]}, "kT = 10 eV": {"value": 2.3e-13, "with_the_methods'_highest_and_lowest_ionisation_energies": [2.3e-13, 2.3e-13]}}, "on_G₀W₀'s_levels": {"G₀W₀_levels_[binding_eV,kinetic_eV,electrons,make-up]": [[7.3, 36.7, 1, "30% Si 3p, 29% O 2p"], [10.3, 56.2, 4, "60% O 2p, 29% C 2p"], [10.6, 53.1, 2, "44% O 2p, 42% C 2p"], [10.9, 50.9, 2, "43% O 2p, 42% C 2p"], [11.0, 49.8, 2, "45% C 2p, 39% O 2p"], [11.1, 43.3, 1, "47% C 2p, 28% O 2p"], [11.5, 38.0, 1, "55% C 2p"], [12.6, 37.5, 11, "50% C 2p, 29% H 1s"], [12.7, 37.8, 1, "44% C 2p, 29% H 1s"], [13.1, 29.5, 6, "56% C 2p, 41% H 1s"], [13.4, 37.0, 4, "48% C 2p, 30% H 1s"], [13.9, 30.3, 6, "56% C 2p, 32% H 1s"], [14.2, 30.6, 7, "52% C 2p, 30% H 1s"], [14.6, 28.5, 1, "52% C 2p, 27% H 1s"], [15.4, 30.6, 8, "61% C 2p, 22% H 1s"], [15.5, 32.2, 4, "56% C 2p, 20% H 1s"], [16.1, 34.9, 4, "54% C 2p"], [16.6, 36.1, 2, "48% C 2p"], [18.6, 45.0, 4, "29% O 2p, 22% C 2p"], [19.6, 41.0, 2, "40% O 2p"], [22.4, 35.7, 12, "47% C 2s, 32% H 1s"], [25.0, 42.0, 6, "53% C 2s"], [30.3, 68.3, 4, "62% O 2s"], [31.0, 63.8, 2, "61% O 2s"], [279.7, 435.5, 24, "99% C 1s", "DFT's"], [522.5, 793.8, 6, "100% O 1s", "DFT's"]], "BEB_cross_section_Å²": {"8 eV": 0.0841, "10 eV": 0.342, "12 eV": 1.2, "15 eV": 5.01, "20 eV": 14.7, "30 eV": 28.9, "50 eV": 40.7, "70 eV": 43.4, "100 eV": 42.4, "200 eV": 33.8, "500 eV": 19.9, "1000 eV": 12.1}, "its_peak": {"eV": 76, "Å²": 43.5}, "BEB_rate_coefficient_for_Maxwellian_electrons_m³_per_s": {"kT = 2 eV": 9.4e-16, "kT = 3 eV": 7.6e-15, "kT = 5 eV": 5.2e-14, "kT = 10 eV": 2.9e-13}, "agreement": "Its first level, at 7.33 eV, is 8% above ωB97M-V's vertical ionisation energy. Its peak is 15% above that on Hartree–Fock's levels, and its rate at kT = 3 eV is 31% above theirs."}, "in_ωB97M-V": {"dipole_moment_D": 0.12, "mean_polarisability_Å³": 28.0}, "atoms_in_ωB97X-D3(BJ)_Å": "Si 0.000 0.000 0.000; C -3.437 0.627 0.184; C -2.269 1.607 0.298; C -2.609 2.943 -0.363; C -1.872 1.815 1.761; O -1.161 1.071 -0.451; H -3.693 0.467 -0.875; H -3.164 -0.342 0.626; H -4.325 1.019 0.704; H -1.752 3.631 -0.297; H -2.850 2.789 -1.426; H -3.476 3.412 0.129; H -1.626 0.854 2.238; H -2.701 2.274 2.322; H -0.995 2.478 1.831; C 1.837 1.497 -2.067; C 1.246 0.152 -2.498; C 2.328 -0.742 -3.103; C 0.091 0.354 -3.480; O 0.739 -0.562 -1.355; H 2.629 1.346 -1.318; H 2.271 2.019 -2.934; H 1.059 2.143 -1.632; H 3.141 -0.900 -2.378; H 2.750 -0.285 -4.011; H 1.904 -1.723 -3.368; H 0.442 0.858 -4.395; H -0.341 -0.619 -3.760; H -0.698 0.965 -3.018; C 1.266 -2.498 1.433; C -0.218 -2.575 1.066; C -1.042 -3.071 2.255; C -0.431 -3.468 -0.158; O -0.727 -1.264 0.755; H 1.641 -3.492 1.722; H 1.860 -2.141 0.578; H 1.417 -1.809 2.279; H -2.111 -3.081 1.996; H -0.900 -2.406 3.121; H -0.740 -4.091 2.541; H -1.498 -3.493 -0.425; H 0.135 -3.077 -1.016; H -0.098 -4.498 0.051", "run_times": ["ωB97X-D3(BJ) relaxations of a neutral species, with its vibrations, and its single points in four functionals and with spin–orbit coupling, and its ions at that structure, its Hartree–Fock orbitals and its dipole in small fields, in PySCF (43 atoms): 4,290 s on 32 vCPUs (AMD EPYC).", "ωB97X-D3(BJ) single points of a neutral and its cation, with the neutral's Hartree–Fock orbitals and G0W0 levels, in PySCF (43 atoms): 1,449 s on 32 vCPUs (AMD EPYC)."]}